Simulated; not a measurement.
{"formula": "C14H28N2O4", "space_group": "P-1", "property": "spin–orbit splittings at the band edges", "method": {"name": "r²SCAN with spin–orbit coupling", "program": "dft", "known_error": "In our tests on 11 semiconductors with no atom heavier than tellurium, r²SCAN's split-off energies were typically 5% under the measured ones (in Carrier and Wei, arXiv:cond-mat/0403409), while its gaps are usually too narrow, and its spin splittings have had only one test against measurement (Sakano et al., arXiv:1205.3005)."}, "notes": ["The bands, and so the gap, were made self-consistent with spin–orbit coupling, with no atom moved.", "The crystal has an inversion, which with time reversal keeps every level twofold, so no band's spins are split.", "Coordinates of k are in the reciprocal axes of the conventional cell.", "The remaining notes are on the crystal's structure and ground state.", "In a crystal of molecules, the gap in r²SCAN+rVV10 was typically 35 to 45% narrower than by G₀W₀ in our tests."], "values": {"r²SCAN_gap_without_the_coupling_eV": 3.18, "r²SCAN_gap_with_the_coupling_eV": 3.18, "valence_top_at": "near k = (0.29, 0, −0.54)", "conduction_bottom_at": "zone-boundary point k = (0.5, 0, −0.5)", "valence_spin_splitting_meV": 0, "valence_spin_splitting_coefficient_α_eV_Å": 0, "conduction_spin_splitting_meV": 0, "conduction_spin_splitting_coefficient_α_eV_Å": 0}, "structure": {"cell": {"a": 5.483, "b": 7.196, "c": 10.321, "alpha": 94.74, "beta": 100.52, "gamma": 105.95}, "sites": [["C", "2i", 0.0548, 0.2361, 0.1013], ["C", "2i", 0.0657, 0.9317, 0.9813], ["C", "2i", 0.0806, 0.6222, 0.86], ["C", "2i", 0.2283, 0.8567, 0.5844], ["C", "2i", 0.2818, 0.1771, 0.7228], ["C", "2i", 0.3441, 0.6909, 0.5591], ["C", "2i", 0.3992, 0.0133, 0.6979], ["H", "2i", 0.0361, 0.7977, 0.607], ["H", "2i", 0.0973, 0.1253, 0.7533], ["H", "2i", 0.1968, 0.9242, 0.4939], ["H", "2i", 0.2459, 0.246, 0.6338], ["H", "2i", 0.2616, 0.2723, 0.1429], ["H", "2i", 0.2734, 0.9686, 0.0219], ["H", "2i", 0.2301, 0.5893, 0.4705], ["H", "2i", 0.3592, 0.6118, 0.1978], ["H", "2i", 0.3519, 0.6104, 0.6443], ["H", "2i", 0.3852, 0.4475, 0.8474], ["H", "2i", 0.4092, 0.9254, 0.3246], ["H", "2i", 0.4296, 0.9459, 0.7885], ["H", "2i", 0.4574, 0.2524, 0.4552], ["H", "2i", 0.4954, 0.7166, 0.0812], ["O", "2i", 0.0535, 0.5323, 0.2161], ["O", "2i", 0.3239, 0.6628, 0.9043], ["N", "2i", 0.4602, 0.3315, 0.8284]], "relaxed_in": "r²SCAN+rVV10", "starting_structure": "a measured one from the Crystallography Open Database"}, "ground_state": {"method": "r²SCAN+rVV10", "program": "dft", "energy_above_hull_meV_per_atom": 91, "magnetic_order": "none"}, "notes_on_the_results": {"notes": ["Without the coupling, the valence edge at the zone-boundary point k = (0.5, 0, −0.5) has three levels within 167 meV. With it, the second pair of levels there lies 108 meV lower than the first, and the third 167 meV lower. The closest fit to one threefold level has a split-off energy of under 1 meV. That doesn't count as a value, since unrelated levels can fit so small an energy by chance.", "Without the coupling, the conduction edge isn't a threefold level that lies clear of the other bands, so it gets no split-off energy.", "The remaining notes are on the crystal's structure and ground state.", "Its volume ends 8% smaller than in the measured structure from which it began. The calculation leaves out thermal and zero-point expansion."]}, "run_times": {"this_property": ["r²SCAN single point, 2 runs (48 atoms): 4 s (24 k-points) and 11 s (112 k-points) on 16 vCPUs (AMD EPYC).", "r²SCAN single point with band energies, 2 runs (48 atoms, 24 k-points): 6 s (bands at 31 k-points) and 9 s (bands at 108 k-points) on 16 vCPUs (AMD EPYC).", "r²SCAN+SOC single point with band energies (48 atoms, 24 k-points, with a search for the band edges over many further k-points): 13 s on 16 vCPUs (AMD EPYC).", "Together these used 11 vCPU-minutes."]}}